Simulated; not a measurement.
{"formula": "C13H13FN2O3", "space_group": "P-1", "property": "band gap", "method": {"name": "HSE06, without phonons or spin–orbit coupling, but for the values that name the coupling", "program": "dft", "known_error": ""}, "notes": ["HSE06's band edges were sought on its k-mesh, at points where the ground state's bands lie at or near their edges, and where its own levels pointed to a narrower gap. So a place that symmetry doesn't fix is usually taken from those bands, and is only rough.", "Coordinates of k are in the reciprocal axes of the conventional cell."], "structure": {"cell": {"a": 6.808, "b": 7.765, "c": 12.477, "alpha": 82.39, "beta": 79.94, "gamma": 69.16}, "sites": [["C", "2i", 0.0357, 0.3309, 0.2786], ["C", "2i", 0.0782, 0.4445, 0.1901], ["C", "2i", 0.1206, 0.8494, 0.3722], ["C", "2i", 0.1103, 0.1377, 0.2807], ["C", "2i", 0.2031, 0.3609, 0.0972], ["C", "2i", 0.2336, 0.0579, 0.1868], ["C", "2i", 0.2164, 0.6413, 0.9843], ["C", "2i", 0.2246, 0.917, 0.8721], ["C", "2i", 0.2774, 0.1693, 0.0963], ["C", "2i", 0.2852, 0.7233, 0.8862], ["C", "2i", 0.4129, 0.6133, 0.7966], ["C", "2i", 0.4085, 0.2418, 0.4788], ["C", "2i", 0.4309, 0.384, 0.3878], ["H", "2i", 0.0703, 0.7999, 0.4542], ["H", "2i", 0.0103, 0.5931, 0.1943], ["H", "2i", 0.0434, 0.8145, 0.3125], ["H", "2i", 0.1189, 0.7278, 0.0488], ["H", "2i", 0.2926, 0.7893, 0.3517], ["H", "2i", 0.2953, 0.9092, 0.184], ["H", "2i", 0.2778, 0.4767, 0.3661], ["H", "2i", 0.3495, 0.3864, 0.9378], ["H", "2i", 0.3689, 0.1077, 0.0224], ["H", "2i", 0.3256, 0.3087, 0.5534], ["H", "2i", 0.3181, 0.1629, 0.4579], ["H", "2i", 0.4356, 0.8536, 0.5056], ["H", "2i", 0.4817, 0.5326, 0.5934], ["O", "2i", 0.0556, 0.0457, 0.3739], ["O", "2i", 0.4499, 0.7162, 0.7062], ["O", "2i", 0.4792, 0.4433, 0.8025], ["N", "2i", 0.1756, 0.0769, 0.8599], ["N", "2i", 0.2602, 0.4601, 0.0023], ["F", "2i", 0.0837, 0.5915, 0.6303]], "relaxed_in": "r²SCAN+rVV10", "starting_structure": "a measured one from the Crystallography Open Database"}, "values": {"band_gap_eV": 3.28, "gap_type": "indirect", "valence_top_at": "zone-boundary point k = (0.5, 0.5, 0.5)", "conduction_bottom_at": "zone-boundary point k = (0, 0.5, 0)", "least_direct_gap_eV": 3.34, "least_direct_gap_at": "near k = (0.52, 0.33, 0.33)", "band_gap_with_spin_orbit_eV": 3.28}, "ground_state": {"method": "r²SCAN+rVV10", "program": "dft", "energy_above_hull_meV_per_atom": 275, "band_gap_eV": 2.56, "magnetic_order": "none"}, "notes_on_the_results": {"notes": ["Spin–orbit coupling doesn't change the gap in r²SCAN on this structure, and so is taken not to change HSE06's.", "The remaining notes are on the crystal's structure and ground state.", "Its volume ends 10% smaller and its cell's c ends 7% shorter than in the measured structure from which it began. The calculation leaves out thermal and zero-point expansion."]}, "run_times": {"this_property": ["HSE06 single point with band energies (64 atoms, 18 k-points, bands at 7 k-points): 29 s on 32 vCPUs (AMD EPYC).", "r²SCAN single point, 2 runs (64 atoms): 12 s (18 k-points) and 24 s (80 k-points) on 16 vCPUs.", "r²SCAN single point with band energies, 2 runs (64 atoms, 18 k-points): 20 s (bands at 96 k-points) and 22 s (bands at 59 k-points) on 16 vCPUs.", "r²SCAN+SOC single point with band energies (64 atoms, 18 k-points, with a search for the band edges over many further k-points): 30 s on 16 vCPUs (AMD EPYC).", "Together these used 44 vCPU-minutes.", "Of these, the runs added for a study of the band edges with spin–orbit coupling (methods run: r²SCAN, r²SCAN+SOC) used 29 vCPU-minutes.", "A calculation may also rest on runs that weren't added for it."]}}